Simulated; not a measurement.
{"formula": "CdF2", "space_group": "Fm-3m", "property": "the optical frequencies, with the atoms that move in each", "method": {"name": "lattice dynamics at Γ, starting from the crystal as relaxed in AM05", "program": "VASP 6.6.1", "run_in": "AM05", "as_run": ["VASP calculated the vibrations at Γ from displacements in AM05, for the relaxed crystal."], "in_general": "The harmonic frequencies at the zone centre of the primitive cell are calculated in the ground state's own method and magnetic order, for a metal or an insulator. They leave out the longitudinal shift, anharmonicity and the rest of the zone, so they can't show that a crystal is stable. Against 15 or more crystals' measurements, r²SCAN's and HSE06's highest frequency was typically 2 or 3% off, more if soft. Our DFT code gives the force constants, or VASP the forces on displaced atoms, from which our own scripts take them. The scripts impose the crystal's symmetry and the acoustic sum rule, and find the modes."}, "notes": ["VASP calculated the vibrations at Γ from displacements in AM05, for the relaxed crystal."], "structure": {"cell": {"a": 5.405}, "sites": [["Cd", "4a", 0, 0, 0], ["F", "8c", 0.25, 0.25, 0.25]], "relaxed_in": "AM05", "starting_structure": "a measured one from the Crystallography Open Database"}, "values": {"lowest_optical_vibration_at_Γ_in_cm⁻¹": 205, "highest_vibration_at_Γ_without_the_longitudinal_shift_in_cm⁻¹": 294}, "notes_on_the_results": {"notes": ["Optical vibrations at Γ in cm⁻¹, each with the element that has the largest share of its kinetic energy: 205 (×3, 75% F), 294 (×3, 100% F). In a polar crystal these are the transverse frequencies.", "Each element's frequency in cm⁻¹, if one of its atoms moved in every primitive cell, all in step, with the other atoms held, as a root mean square over sites and directions: Cd 103 and F 243. That leaves out the forces between an atom and its own copies, the nearest 3.8 Å away, so an atom that moved alone could be far faster. The root mean square of all the frequencies at Γ, with the three acoustic ones as zero, is 207 cm⁻¹."]}, "run_times": {"this_calculation": ["VASP, AM05 forces in one displaced cell for Γ phonons, 2 runs (3 atoms, 6×6×6 k-mesh): 16 to 20 s each on 16 vCPUs (AMD EPYC)."]}}